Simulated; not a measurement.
{"formula": "Rb2TlCd2Br7", "space_group": "I4/mmm", "property": "band gap", "method": {"name": "HSE06, without phonons or spin–orbit coupling, but for the values that name the coupling", "program": "dft", "known_error": "In our tests on 31 oxides and halides of Zn, Cd, Ga, In, Ge, Sn or Sb, HSE06's gap was nearly always narrower than the measured one, by 0.55 eV on average."}, "notes": ["The change that spin–orbit coupling makes to the gap is from HSE06 made self-consistent with it.", "In our tests on five halides of Tl or Pb, HSE06's gap with the coupling was 0.4 to 1.0 eV narrower than the measured one.", "Coordinates of k are in the reciprocal axes of the conventional cell."], "structure": {"cell": {"a": 5.44, "c": 27.378}, "sites": [["Rb", "4e", 0, 0, 0.1774], ["Tl", "2a", 0, 0, 0], ["Cd", "4e", 0, 0, 0.3986], ["Br", "2b", 0, 0, 0.5], ["Br", "4e", 0, 0, 0.3007], ["Br", "8g", 0, 0.5, 0.0928]], "relaxed_in": "r²SCAN+rVV10", "starting_structure": "a calculated one from the Alexandria database"}, "values": {"band_gap_eV": 2.75, "gap_type": "indirect", "valence_top_at": "zone-boundary point k = (0.5, 0, 0.5)", "conduction_bottom_at": "Γ", "least_direct_gap_eV": 3.29, "least_direct_gap_at": "Γ", "band_gap_with_spin_orbit_eV": 2.68, "least_direct_gap_with_spin_orbit_eV": 3.13}, "ground_state": {"method": "r²SCAN+rVV10", "program": "dft", "energy_above_hull_meV_per_atom": 52, "band_gap_eV": 2.21, "band_gap_with_spin_orbit_eV": 2.13, "magnetic_order": "none"}, "run_times": {"this_property": ["HSE06 single point with band energies, 2 runs (12 atoms): 11 s (9 k-points, bands at 2 k-points) and 19 s (25 k-points, bands at 6 k-points) on 16 vCPUs (Intel Xeon).", "HSE06+SOC single point with band energies (12 atoms, 9 k-points, bands at 2 k-points): 67 s on 16 vCPUs (Intel Xeon).", "Together these used 26 vCPU-minutes."]}}